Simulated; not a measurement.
{"formula": "YSc2S4", "space_group": "Cmcm", "property": "relaxed structure and formation energy", "method": {"name": "r²SCAN", "program": "dft", "known_error": "On compounds other than oxides and halides in our tests, it missed measured formation enthalpies by 0.06 eV per atom and volumes by 1.6% on average. Its competing phases and elements may have used any of our builds. Put on one zero, their energies agreed within 0.13 meV per atom in nine of ten, but about one magnetic run in fifty ended in another state."}, "notes": ["A learned potential took the relaxation's first steps, and DFT finished it. No distortion of lower symmetry was looked for, except any that an order of spins or orbitals brings, so the crystal may be unstable against one.", "The hull is built from a list of measured and predicted phases of these elements, in the same method. Most of those were relaxed by a learned potential and then loosely by DFT, which in a few left the potential's cell as it was.", "In our tests the cohesive energies of 22 transition metals missed by 0.4 eV per atom on average, and a compound carries its elements' errors in proportion.", "The states at the Fermi level are averaged over about 0.1 eV.", "A label such as S1 counts that element's sites, in the structure's order.", "The formation energy is relative to hcp Y (ferromagnetic in r²SCAN, unlike the real metal; the moments lower that metal by about 40 meV per Y atom), hcp Sc (ferromagnetic in r²SCAN, unlike the real metal; the moments lower that metal by about 40 meV per Sc atom) and orthorhombic S₈.", "Our list of phases has no other structure of this formula, so none was compared."], "values": {"formation_energy_eV_per_atom": -2.268, "energy_above_hull_meV_per_atom": 19, "cohesive_energy_eV_per_atom": 5.7, "band_gap_eV": 0.0, "states_at_fermi_level_per_eV_per_atom": 0.41, "unenhanced_sommerfeld_coefficient_mJ_per_K2_per_mol_of_atoms": 0.96, "density_g_per_cm3": 3.59, "volume_Å3_per_atom": 20.29, "magnetic_order": "none", "dimensions_of_bonding": 3, "is_polar": false, "nearest_neighbours_Å": {"Sc–S": 2.55, "Y–S": 2.73}, "neighbours": {"Y": "8 S (2 at 2.73, 4 at 2.80 and 2 at 3.50 Å) [1 more S at 4.08 Å]", "Sc": "6 S at 2.55 to 2.63 Å [ScS₆ octahedron, angles 85 to 93°]", "S1": "4 Sc at 2.55 Å and 2 Y at 3.50 Å", "S2": "2 Sc at 2.56 Å and 2 Y at 2.73 Å", "S3": "3 Sc (1 at 2.61 and 2 at 2.63 Å) and 2 Y at 2.80 Å"}, "shortest_distances_of_other_pairs_Å": {"Sc–Sc": 3.53, "Y–Y": 3.69, "Y–Sc": 3.83}, "lowest_mixture_of_other_formulas": [{"formula": "Y2Sc3S7", "space_group": "C2/m", "share_of_atoms": 0.429, "formation_energy_eV_per_atom": -2.305, "structure_is_by_analogy": true}, {"formula": "Sc5S6", "space_group": "C2/m", "share_of_atoms": 0.393, "formation_energy_eV_per_atom": -2.213, "structure_is_from": "Alexandria"}, {"formula": "Y2S3", "space_group": "Ia-3", "share_of_atoms": 0.179, "formation_energy_eV_per_atom": -2.408, "structure_is_by_analogy": true}], "energy_above_that_mixture_meV_per_atom": 19}, "structure": {"cell": {"a": 3.686, "b": 12.179, "c": 12.655}, "sites": [["Y", "4c", 0, 0.1228, 0.25], ["Sc", "8f", 0, 0.3718, 0.0653], ["S", "4a", 0, 0, 0], ["S", "4c", 0, 0.458, 0.25], ["S", "8f", 0, 0.2727, 0.6178]], "relaxed_in": "r²SCAN", "before_relaxation": {"source": "a calculated one from the Alexandria database", "space_group": "Cmcm", "cell": {"a": 3.693, "b": 12.206, "c": 12.691}, "sites": [["Y", "4c", 0, 0.1231, 0.25], ["Sc", "8f", 0, 0.3718, 0.0652], ["S", "4a", 0, 0, 0], ["S", "4c", 0, 0.4582, 0.25], ["S", "8f", 0, 0.2726, 0.618]]}}, "notes_on_the_results": {"notes": ["Through its 8 S, Y shares faces with 2 Y, edges with 10 Sc, and corners with 2 Y and 4 Sc. Through its 6 S, Sc shares edges with 5 Y and 5 Sc, and corners with 2 Y and 3 Sc (Sc–S–Sc 132 to 180°).", "The Y₂S₃ in the mixture lies 9 meV per atom below a measured form, which is in space group P2_1/m (COD 4030479).", "The relaxed crystal is itself among the listed phases, one from Alexandria.", "No lower state came from starting with parallel spins."]}, "run_times": {"relaxation_and_ground_state": ["The learned potential PET-MAD, first guess at the structure, which DFT may not use (14 atoms): 13 s on 4 vCPUs (AMD EPYC).", "r²SCAN single point, 4 runs (14 atoms): from 16 s (180 k-points, light settings) to 51 s (180 k-points, spin-polarised, light settings) on 4 vCPUs, summing to 2.1 min.", "r²SCAN single point (14 atoms, 324 k-points): 12 s on 16 vCPUs (AMD EPYC).", "r²SCAN relaxation (14 atoms, 180 k-points, 5 steps): 7 s on 16 vCPUs (AMD EPYC).", "r²SCAN single point with band energies (14 atoms, 192 k-points, bands at 147 k-points): 39 s on 4 vCPUs (Intel Xeon 6975P-C).", "Together these used 17 vCPU-minutes."]}}